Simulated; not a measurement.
{"formula": "Sc5Pb3", "space_group": "P6_3/mcm", "property": "relaxed structure and ground state", "method": {"name": "AM05", "program": "VASP 6.6.1", "in_general": "The crystal is relaxed with density functional theory in VASP, a plane-wave PAW code, using AM05, a GGA functional, with spin. DFT starts from a learned potential's guess (PET-MAD or PET-OMat) where that lies near the starting structure, and from the starting structure too where the guess goes far. A few collinear magnetic orders are tried wherever a moment survives, and the relaxation keeps the starting symmetry unless such an order lowers it. All this is at 0 K, for perfectly ordered crystals, without zero-point energy, spin–orbit coupling, a Hubbard U or long-range dispersion forces. VASP gives the energies, forces and stresses, and our own optimiser moves the atoms and the cell, with the stress corrected for the finite cutoff."}, "structure": {"cell": {"a": 8.456, "c": 6.104}, "sites": [["Sc", "4d", "1/3", "2/3", 0], ["Sc", "6g", 0.235, 0, 0.25], ["Pb", "6g", 0.6057, 0, 0.25]], "relaxed_in": "AM05", "starting_structure": "a measured one from the Crystallography Open Database", "before_relaxation": {"space_group": "P6_3/mcm", "cell": {"a": 8.467, "c": 6.158}, "sites": [["Sc", "4d", "1/3", "2/3", 0], ["Sc", "6g", 0.24, 0, 0.25], ["Pb", "6g", 0.606, 0, 0.25]]}}, "values": {"volume_Å3_per_atom": 23.62, "density_g_per_cm3": 7.44, "formation_energy_eV_per_atom": -0.517, "band_gap_eV": 0.0, "magnetic_order": "none"}, "measured": ["Measured at an unlisted temperature: a = 8.467 Å and c = 6.158 Å (Jeitschko and Parthé, Acta Crystallographica 19, 275, 1965; COD 2310215). The relaxed volume is 1.1% smaller. In the measured cell, the relaxed fractional coordinates put every atom within 0.05 Å of its measured place."], "notes_on_the_results": {"notes": ["Relaxed Sc₅Pb₃: space group P6_3/mcm, 16 atoms in the primitive cell, 23.62 Å³ per atom, 7.44 g/cm³", "Neighbours: Sc1 has 6 Pb at 3.01 Å and 8 Sc (2 at 3.05 and 6 at 3.65 Å). Sc2 has 5 Pb (2 at 2.91, 1 at 3.13 and 2 at 3.34 Å) and 10 Sc (2 at 3.44, 4 at 3.64 and 4 at 3.65 Å). Pb has 9 Sc at 2.91 to 3.34 Å and 2 Pb at 3.54 Å.", "Formation energy: −0.517 eV per atom, from hcp Sc (space group P6_3/mmc) and fcc Pb (space group Fm-3m).", "Magnetism: no moments. No lower state came from starting with parallel or opposed spins.", "Band gap (AM05): none, so it is a metal. The density of states at the Fermi level, averaged over about 0.1 eV, is 0.69 per eV per atom."]}, "run_times": {"this_calculation": ["The learned potential PET-MAD, first guess at the structure, which DFT may not use (16 atoms): 13 s on 4 vCPUs (AMD EPYC).", "VASP, AM05 single point, 10 runs (16 atoms): from 90 s to 5.8 min (both of those: 96 k-points, spin-polarised, light settings) on 32 vCPUs, summing to 29 min.", "The learned potential PET-OMat, finite-difference Hessian to precondition DFT's relaxation (16 atoms): 10 s on 4 vCPUs (AMD EPYC).", "VASP, AM05 relaxation (16 atoms, 80 k-points, 4 steps): 5.9 min on 32 vCPUs (AMD EPYC).", "VASP, AM05 single point with band energies (16 atoms, 175 k-points, bands at 64 k-points): 8.4 min on 32 vCPUs (Intel Xeon).", "Together these used 23 vCPU-hours."]}}